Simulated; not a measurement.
{"formula": "MgFe4(PO4)4", "space_group": "P1", "property": "magnetic ground state among collinear orders", "method": {"name": "r²SCAN+U (U = 2.5 eV on Fe)", "program": "dft", "known_error": "On oxides and halides with a U in our tests, it told rightly whether a magnet has a net moment or is an antiferromagnet in 158 of 184, missed measured ordered moments by 0.3 μB on average, and gave an order to 10 of 11 that really have none. Its competing phases and elements may have used any of our builds. Put on one zero, their energies agreed within 0.13 meV per atom in nine of ten, but about one magnetic run in fifty ended in another state."}, "notes": ["The moments are spins alone, and a site's is that within a sphere whose radius is about 0.4 of its atom's shortest bond.", "A label such as Fe1 counts that element's sites, in the structure's order.", "In our tests on oxides, the gap in r²SCAN with a U missed measured ones by 0.5 eV on average, and was about as often too wide as too narrow."], "caution": "Some of these results are doubtful; see the notes after them.", "values": {"magnetic_order": "antiferromagnetic", "kind_of_order_is_decided_in_this_method": true, "net_moment_μB_per_formula_unit": 0.0, "site_moments_μB": {"Fe1": [3.86, -3.86], "Fe2": [3.9, -3.9], "Fe3": [3.29, -3.29], "Fe4": [3.29, -3.29], "O1": [0.13, -0.13], "O2": [0.05, -0.05], "O4": [0.03, -0.03], "O5": [0.09, -0.09], "O6": [0.04, -0.04], "O7": [0.04, -0.04], "O8": [0.08, -0.08], "O9": [0.04, -0.04], "O10": [0.09, -0.09], "O12": [0.09, -0.09], "O13": [0.09, -0.09], "O14": [0.03, -0.03], "O15": [0.03, -0.03], "O16": [0.13, -0.13]}, "list_of_orders": [{"order": "the ground state's order (spins opposed in all of the Fe1–Fe3 pairs at 3.45 Å, all of the Fe2–Fe4 pairs at 3.92 Å, none of the Fe1–Fe3 pairs at 4.47 Å, all of the Fe3–Fe4 pairs at 4.58 Å, all of the Fe2–Fe4 pairs at 4.76 Å and none of the Fe1–Fe2 pairs at 5.16 Å)", "energy_meV_per_magnetic_atom": -12.2}, {"order": "spins opposed in all of the Fe1–Fe3 pairs at 3.45 Å, all of the Fe2–Fe4 pairs at 3.92 Å, none of the Fe1–Fe3 pairs at 4.47 Å, all of the Fe3–Fe4 pairs at 4.58 Å, none of the Fe2–Fe4 pairs at 4.76 Å and all of the Fe1–Fe2 pairs at 5.16 Å", "energy_meV_per_magnetic_atom": -11.6}, {"order": "spins opposed in all of the Fe1–Fe3 pairs at 3.45 Å, all of the Fe2–Fe4 pairs at 3.92 Å, all of the Fe1–Fe3 pairs at 4.47 Å, none of the Fe3–Fe4 pairs at 4.58 Å, none of the Fe2–Fe4 pairs at 4.76 Å and all of the Fe1–Fe2 pairs at 5.16 Å", "energy_meV_per_magnetic_atom": -11.1}, {"order": "parallel spins", "energy_meV_per_magnetic_atom": 0}]}, "structure": {"cell": {"a": 5.168, "b": 8.398, "c": 9.024, "alpha": 88.54, "beta": 86.82, "gamma": 73.25}, "sites": [["Mg", "1a", 0.0028, -0.0022, 0.0015], ["Fe", "1a", 0.0138, 0.6041, 0.8206], ["Fe", "1a", 0.4939, 0.6825, 0.3313], ["Fe", "1a", 0.5425, 0.2407, 0.8545], ["Fe", "1a", 0.8989, 0.0934, 0.3802], ["P", "1a", 0.0469, 0.6963, 0.4932], ["P", "1a", 0.0799, 0.2228, 0.6957], ["P", "1a", 0.436, 0.6202, 0.9959], ["P", "1a", 0.4613, 0.0435, 0.1842], ["O", "1a", 0.0064, 0.7475, 0.6579], ["O", "1a", 0.1088, 0.8415, 0.3977], ["O", "1a", 0.1507, 0.0892, 0.1685], ["O", "1a", 0.1726, 0.7607, 0.97], ["O", "1a", 0.3098, 0.557, 0.4646], ["O", "1a", 0.3771, 0.4793, 0.9027], ["O", "1a", 0.3862, 0.1541, 0.6995], ["O", "1a", 0.4713, 0.5604, 0.1553], ["O", "1a", 0.5365, 0.1387, 0.3075], ["O", "1a", 0.571, 0.8557, 0.2105], ["O", "1a", 0.6019, 0.0784, 0.0346], ["O", "1a", 0.6806, 0.6673, 0.9296], ["O", "1a", 0.7992, 0.652, 0.4458], ["O", "1a", 0.9505, 0.1386, 0.8249], ["O", "1a", 0.9714, 0.1981, 0.5498], ["O", "1a", 0.9872, 0.4106, 0.7337]], "relaxed_in": "r²SCAN+U (U = 2.5 eV on Fe)", "starting_structure": "a calculated one from the Materials Project"}, "ground_state": {"method": "r²SCAN+U", "program": "dft", "energy_above_hull_meV_per_atom": 96}, "notes_on_the_results": {"notes": ["By their coarse meshes of k-points, the list's energies can be several meV off.", "Spins are opposed in all of the Fe1–Fe3 pairs at 3.48 Å and in all of the Fe2–Fe4 pairs at 3.92 Å. The spins form (1 −1 0) layers 1.7 to 2.1 Å apart, two up and two down.", "This is the lowest state found from 37 collinear starts. The list's distances and energies, per Fe, are from rougher runs with fewer k-points, on the structure relaxed from parallel spins. With the two compared states relaxed and with the full k-points, this state lies 13.2 meV per Fe below parallel spins. The list leaves out further states, from −10.7 up.", "The electrons with a U may settle in several states, and this is the lowest that a search found in this cell."]}}